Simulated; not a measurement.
{"series": "Permittivity and gap: Ruddlesden–Popper A₄Zr₃O₁₀, as a (001) film at −2% biaxial strain", "what_changes": "A", "about": "These values are gathered from the members' own records, and the series may have further members that aren't given here. A pair of members is compared in the methods that have both. The methods disagree on it if two put it in opposite orders, each by more than any stated margin, and it's otherwise too close to tell if one is within that margin. Signs are counted likewise. A percentage is null where the mean size is within the margin. Agreement between methods doesn't show that they're right.", "quantities": [{"quantity": "1000 over the static permittivity normal to the film", "methods_and_checks": ["DFT in VASP at 0 K, in small ordered cells, from structures that the learned potential PET-MAD proposed. Each functional has its own relaxations. A ferroelectric cell's permittivity is that of one frozen domain. So a dopant or strain that makes it more polar can lower it here, and yet raise it at room temperature, by bringing the Curie point nearer. No such permittivity has a check against measurements. Of the checks against measurements that bear on such cells, r²SCAN+rVV10 passed 2 and missed 1, as the members' records say."], "members": [{"member": "Ba", "note": "Its own record lists a doubt.", "r²SCAN+rVV10": 32.8, "PBEsol": 31.8, "LDA": 34.5}, {"member": "Ca", "note": "Its own record lists a doubt.", "r²SCAN+rVV10": 29.7, "PBEsol": 25.3, "LDA": 23.2}, {"member": "Sr", "note": "Its own record lists a doubt.", "r²SCAN+rVV10": 44.0, "PBEsol": 40.8, "LDA": 43.4}], "agreement": {"margin": 0.5, "all methods": {"on_each_member's_sign": {"agree": 3, "disagree": 0}, "on_each_pair's_order": {"agree": 3, "disagree": 0}}, "PBEsol against r²SCAN+rVV10": {"on_each_member's_sign": {"agree": 3, "disagree": 0}, "on_each_pair's_order": {"agree": 3, "disagree": 0}, "mean_difference": -2.87, "mean_absolute_difference_as_percent_of_the_mean_size": 8.1, "mean_absolute_difference_in_changes_between_members_as_percent_of_their_mean_size": 23.8}, "LDA against r²SCAN+rVV10": {"on_each_member's_sign": {"agree": 3, "disagree": 0}, "on_each_pair's_order": {"agree": 3, "disagree": 0}, "mean_difference": -1.8, "mean_absolute_difference_as_percent_of_the_mean_size": 8.3, "mean_absolute_difference_in_changes_between_members_as_percent_of_their_mean_size": 57.3}}}, {"quantity": "1000 over the mean static permittivity", "methods_and_checks": ["DFT in VASP at 0 K, in small ordered cells, from structures that the learned potential PET-MAD proposed. Each functional has its own relaxations. A ferroelectric cell's permittivity is that of one frozen domain. So a dopant or strain that makes it more polar can lower it here, and yet raise it at room temperature, by bringing the Curie point nearer. No such permittivity has a check against measurements. Of the checks against measurements that bear on such cells, r²SCAN+rVV10 passed 2 and missed 1, as the members' records say."], "members": [{"member": "Ba", "note": "Its own record lists a doubt.", "r²SCAN+rVV10": 31.8, "PBEsol": 27.8, "LDA": 29.9}, {"member": "Ca", "note": "Its own record lists a doubt.", "r²SCAN+rVV10": 35.2, "PBEsol": 31.5, "LDA": 31.1}, {"member": "Sr", "note": "Its own record lists a doubt.", "r²SCAN+rVV10": 35.4, "PBEsol": 33.5, "LDA": 35.6}], "agreement": {"margin": 0.5, "all methods": {"on_each_member's_sign": {"agree": 3, "disagree": 0}, "on_each_pair's_order": {"agree": 2, "disagree": 0, "too_close_to_tell": 1}}, "PBEsol against r²SCAN+rVV10": {"on_each_member's_sign": {"agree": 3, "disagree": 0}, "on_each_pair's_order": {"agree": 2, "disagree": 0, "too_close_to_tell": 1}, "mean_difference": -3.2, "mean_absolute_difference_as_percent_of_the_mean_size": 9.4, "mean_absolute_difference_in_changes_between_members_as_percent_of_their_mean_size": 58.3}, "LDA against r²SCAN+rVV10": {"on_each_member's_sign": {"agree": 3, "disagree": 0}, "on_each_pair's_order": {"agree": 2, "disagree": 0, "too_close_to_tell": 1}, "mean_difference": -1.93, "mean_absolute_difference_as_percent_of_the_mean_size": 6.1, "mean_absolute_difference_in_changes_between_members_as_percent_of_their_mean_size": 119.4}}}, {"quantity": "the permittivity between fields of ±1 MV/cm normal to the film", "methods_and_checks": ["DFT in VASP at 0 K, in small ordered cells, from structures that the learned potential PET-MAD proposed. Each functional has its own relaxations. For such cells it has no check against measurements."], "members": [{"member": "Ba", "note": "Its own record lists a doubt.", "r²SCAN+rVV10": 30.5, "PBEsol": 31.5, "LDA": 28.9}, {"member": "Ca", "note": "Its own record lists a doubt.", "r²SCAN+rVV10": 33.6, "PBEsol": 38.8, "LDA": 41.7}, {"member": "Sr", "note": "Its own record lists a doubt.", "r²SCAN+rVV10": 22.7, "PBEsol": 24.4, "LDA": 23.0}], "agreement": {"margin": 1.0, "all methods": {"on_each_member's_sign": {"agree": 3, "disagree": 0}, "on_each_pair's_order": {"agree": 3, "disagree": 0}}, "PBEsol against r²SCAN+rVV10": {"on_each_member's_sign": {"agree": 3, "disagree": 0}, "on_each_pair's_order": {"agree": 3, "disagree": 0}, "mean_difference": 2.63, "mean_absolute_difference_as_percent_of_the_mean_size": 9.1, "mean_absolute_difference_in_changes_between_members_as_percent_of_their_mean_size": 38.5}, "LDA against r²SCAN+rVV10": {"on_each_member's_sign": {"agree": 3, "disagree": 0}, "on_each_pair's_order": {"agree": 3, "disagree": 0}, "mean_difference": 2.27, "mean_absolute_difference_as_percent_of_the_mean_size": 11.5, "mean_absolute_difference_in_changes_between_members_as_percent_of_their_mean_size": 89.0}}}, {"quantity": "the gap, in eV", "methods_and_checks": ["DFT in VASP at 0 K, in small ordered cells, from structures that the learned potential PET-MAD proposed. Each functional has its own relaxations, but for the hybrids and any G₀W₀, which are on the r²SCAN+rVV10 structures. Of the checks against measurements that bear on such cells, HSE06 passed 1 and missed none, as the members' records say."], "members": [{"member": "Ba", "note": "Its own record lists a doubt.", "r²SCAN+rVV10": 4.01, "PBEsol": 3.51, "LDA": 3.54, "HSE06": 5.03, "dielectric-dependent hybrid": 5.4}, {"member": "Ca", "note": "Its own record lists a doubt.", "r²SCAN+rVV10": 4.68, "PBEsol": 4.11, "LDA": 4.13, "HSE06": 5.81, "dielectric-dependent hybrid": 6.3}, {"member": "Sr", "note": "Its own record lists a doubt.", "r²SCAN+rVV10": 4.4, "PBEsol": 3.84, "LDA": 3.83, "HSE06": 5.48, "dielectric-dependent hybrid": 5.99}], "agreement": {"margin": 0.02, "all methods": {"on_each_member's_sign": {"agree": 3, "disagree": 0}, "on_each_pair's_order": {"agree": 3, "disagree": 0}}, "PBEsol against r²SCAN+rVV10": {"on_each_member's_sign": {"agree": 3, "disagree": 0}, "on_each_pair's_order": {"agree": 3, "disagree": 0}, "mean_difference": -0.543, "mean_absolute_difference_as_percent_of_the_mean_size": 12.5, "mean_absolute_difference_in_changes_between_members_as_percent_of_their_mean_size": 10.4}, "LDA against r²SCAN+rVV10": {"on_each_member's_sign": {"agree": 3, "disagree": 0}, "on_each_pair's_order": {"agree": 3, "disagree": 0}, "mean_difference": -0.53, "mean_absolute_difference_as_percent_of_the_mean_size": 12.1, "mean_absolute_difference_in_changes_between_members_as_percent_of_their_mean_size": 14.9}, "HSE06 against r²SCAN+rVV10": {"on_each_member's_sign": {"agree": 3, "disagree": 0}, "on_each_pair's_order": {"agree": 3, "disagree": 0}, "mean_difference": 1.08, "mean_absolute_difference_as_percent_of_the_mean_size": 24.7, "mean_absolute_difference_in_changes_between_members_as_percent_of_their_mean_size": 16.4}, "dielectric-dependent hybrid against r²SCAN+rVV10": {"on_each_member's_sign": {"agree": 3, "disagree": 0}, "on_each_pair's_order": {"agree": 3, "disagree": 0}, "mean_difference": 1.53, "mean_absolute_difference_as_percent_of_the_mean_size": 35.1, "mean_absolute_difference_in_changes_between_members_as_percent_of_their_mean_size": 34.3}}}]}